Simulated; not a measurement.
{"formula": "Ca2Ir3O8", "space_group": "R-3m", "property": "optical response and colour of a metal", "method": {"name": "r²SCAN", "program": "dft", "known_error": "In our tests on 21 metals, its reflectance near 633 nm missed the measured one by 4 percentage points in the median, but by 19 to 28 in copper, TiN and AuAl₂, and in an earlier test by 38 in VN."}, "notes": ["The spectrum is that of independent particles, without local fields or spin–orbit coupling. The free electrons' damping isn't calculated, but taken as 0.1 eV. The transitions between bands are smeared by 0.1 eV, and their lifetimes, which would smooth peaks and dips, are left out.", "A reflectance is a flat surface's at normal incidence, and the colour is that of its mirror reflection in daylight. They and ε are means over polarisations. The film is free-standing and has that mean ε, and the sunlight is AM1.5G. The sphere is far smaller than the wavelength, and a value for a range is a mean over photon energy. The dip is the lowest clear local minimum from 390 to 750 nm, and its place is only rough.", "These are the figures of the magnetic order that is given, and can change much with that order. The plasma energy and colour can be far off if the moments are false.", "The remaining notes are on the crystal's structure and ground state.", "Without a U, r²SCAN can turn an insulating oxide or halide with moments into a metal.", "r²SCAN can give a metal moments that are too large, or that the real one lacks, and can choose the wrong order."], "caution": "Some of these results are doubtful; see the notes after them.", "values": {"unscreened_plasma_energy_of_free_electrons_eV": null, "polarisation_of_plasmon_and_onset": "none, as they are those of the mean ε", "lowest_plasmon_eV": null, "interband_onset_eV": null, "reflectance_percent": {"450 nm": 16, "550 nm": 11, "633 nm": 6, "650 nm": 5}, "permittivity_at_633_nm": {"ε1": 2.7, "ε2": 0.07}, "dip_in_reflectance": {"wavelength_nm": 670, "reflectance_percent": 4}, "interband_ε2": {"0.5 eV": 27, "0.75 eV": 16, "1 eV": 7.5, "1.25 eV": 3.3, "1.5 eV": 0.76, "2 eV": 0.05, "3 eV": 1.1, "5 eV": 2.0}, "colour_CIELAB": {"L*": 38, "a*": -5, "b*": -14, "C*": 15}, "sunlight_absorbed_by_an_opaque_piece_percent": 70, "daylight_through_a_10_nm_film_percent": 96, "width_of_hyperbolic_range_eV": 0.54, "absorption_of_a_small_sphere_in_water_um2_per_um3": {"400 to 700 nm": 1.7, "700 to 1350 nm": 19}, "mean_interband_ε2_from_800_to_2500_nm": 9.4}, "structure": {"cell": {"a": 6.268, "c": 14.942}, "sites": [["Ca", "6c", 0, 0, 0.354], ["Ir", "9d", 0.5, 0, 0.5], ["O", "6c", 0, 0, 0.1054], ["O", "18h", 0.1488, 0.8512, 0.235]], "relaxed_in": "r²SCAN", "starting_structure": "a calculated one, made by putting other elements into a structure from the Materials Project or the Crystallography Open Database and relaxing it with the learned potential PET-OMat"}, "ground_state": {"method": "r²SCAN", "program": "dft", "energy_above_hull_meV_per_atom": 56, "magnetic_order": "ferromagnetic"}, "notes_on_the_results": {"notes": ["In this method it is a semimetal, whose few free carriers depend on how the Fermi level is smeared. Their plasma energy comes out about 1.0 eV (1.2 across c and 0.3 along c), which is too rough to count as a value, and the plasmon gets none either.", "Up to 8 eV, the mean ε₂ of the transitions between bands has local peaks of 3.4 at 3.9 eV and 7.2 at 7.5 eV. It is already over 1 at 0.3 eV, the lowest energy that is looked at, so no onset is given. But it falls under 1 higher up. Counting only energies below 5 eV, it stays there longest from 1.46 eV, and that stretch ends at 2.86 eV.", "At 633 nm, by axis, ε is 1.7 + 0.09i across c and 4.7 + 0.04i along c. Depending on the polarisation, it reflects 2% across c and 14% along c, a contrast of 12 points.", "Between 0.5 and 5 eV, a small sphere of it in water absorbs with its most prominent peak at 1.46 eV, where its cross-section for each volume is 79 μm² per μm³ and ε is −3.3 + 1.3i for the polarisation that absorbs most. The sphere's plasmon needs ε₁ near −3.5 and a small ε₂.", "From 1.15 eV to 1.69 eV the crystal is hyperbolic: ε₁ is negative for one polarisation and positive for another, and in both larger in size than ε₂. The loss matters least at 1.52 eV, where ε is −2.4 + 0.88i across c and 4.2 + 0.36i along c. Its lower end is set by the negative ε₁, and just beyond it ε is −8.2 + 8.3i across c. Its upper end is set by the negative ε₁, and just beyond it ε is −0.21 + 0.28i across c.", "The remaining notes are on the crystal's structure and ground state.", "Spin–orbit coupling takes the ground state's density of states at the Fermi level from 0.23 to 0.43 per eV per atom."]}, "run_times": {"this_property": ["r²SCAN single point with independent-particle optics (13 atoms, 8×8×8 k-mesh, 79 empty bands, spin-polarised): 13 min on 16 vCPUs (AMD EPYC)."]}}